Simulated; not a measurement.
{"formula": "YAgPd6O8", "space_group": "Pm-3", "property": "band gap", "method": {"name": "HSE06, without phonons or spin–orbit coupling, but for the values that name the coupling", "program": "dft", "known_error": "We have no test on such crystals, and in our tests on nine compounds of Pd, Pt or Ir without moments, none an oxide, fluoride or chloride, HSE06 missed the measured gap by 0.3 eV on average, either way."}, "notes": ["HSE06's band edges were sought on its k-mesh, at points where the ground state's bands lie at or near their edges, and where its own levels pointed to a narrower gap. So a place that symmetry doesn't fix is usually taken from those bands, and is only rough.", "The change that spin–orbit coupling makes to the gap is from HSE06 made self-consistent with it.", "Coordinates of k are in the reciprocal axes of the conventional cell.", "The remaining notes are on the crystal's structure and ground state.", "r²SCAN puts Cu's and Ag's filled d levels too high, so such a compound's gap is typically 0.8 to 1.5 eV too narrow, and can close."], "structure": {"cell": {"a": 5.776}, "sites": [["Ag", "1a", 0, 0, 0], ["Y", "1b", 0.5, 0.5, 0.5], ["Pd", "6f", 0.2494, 0, 0.5], ["O", "8i", 0.2615, 0.2615, 0.2615]], "relaxed_in": "r²SCAN", "starting_structure": "a calculated one, made by putting other elements into a structure from the Materials Project or the Crystallography Open Database and relaxing it with the learned potential PET-OMat"}, "values": {"band_gap_eV": 0.51, "gap_type": "indirect, but nearly direct", "valence_top_at": "near k = (0.2, 0, 0)", "conduction_bottom_at": "Γ", "least_direct_gap_eV": 0.52, "least_direct_gap_at": "Γ", "band_gap_with_spin_orbit_eV": 0.44, "gap_type_with_spin_orbit": "direct", "valence_top_with_spin_orbit_at": "Γ", "least_direct_gap_with_spin_orbit_eV": 0.44}, "ground_state": {"method": "r²SCAN", "program": "dft", "energy_above_hull_meV_per_atom": 18, "band_gap_eV": 0.0, "magnetic_order": "none"}, "notes_on_the_results": {"notes": ["At their nearest, the two edges' k-points lie 0.22 Å⁻¹ apart.", "The structure was relaxed as a metal's, since r²SCAN leaves it no gap."]}, "run_times": {"this_property": ["HSE06 single point with band energies, 2 runs (16 atoms, 5×5×5 k-mesh): 28 s (bands at 3 k-points) and 29 s (bands at 4 k-points) on 16 vCPUs (AMD EPYC).", "HSE06 single point (16 atoms, 5×5×5 k-mesh): 16 s on 16 vCPUs (Intel Xeon 6975P-C).", "r²SCAN+SOC single point with band energies (16 atoms, 128 k-points, with a search for the band edges over many further k-points): 21 s on 16 vCPUs (AMD EPYC).", "HSE06+SOC single point with band energies, 2 runs (16 atoms, 5×5×5 k-mesh): 2.7 min (bands at 2 k-points) and 2.9 min (bands at 3 k-points) on 32 vCPUs (AMD EPYC).", "Together these used 3.4 vCPU-hours."]}}